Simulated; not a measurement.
{"formula": "Sr2FeSbO6", "space_group": "P2_1/c", "property": "Mössbauer parameters", "of": {"nucleus": "121Sb"}, "method": {"name": "r²SCAN", "program": "dft", "known_error": "In our tests its isomer shifts missed 16 measured ones by 0.5 mm/s on average, and its quadrupole couplings missed 83 measured ones of various elements, three of them Sb's, by 10% in the median."}, "notes": ["The parameters are for atoms at rest. Velocities are for the γ ray of 37.13 keV. They are calculated without the U, on the structure and in the magnetic order that r²SCAN+U gave. The coupling is eQVzz, for the ground level's tabulated quadrupole moment Q of −543 mb (Stone, IAEA, INDC(NDS)-0833, 2021).", "The hyperfine field rests on the calculated magnetic order, leaves out its orbital and dipolar parts, and isn't given as a value. At Sb in Pd₂MnSb it was 15% too large (Phys. Rev. C 13, OSTI 7362589).", "The isomer shift is against InSb, from the density at the nucleus by a straight line that is fitted to the measured shifts of 16 sites. In our tests that line put InSb itself at +0.47 mm/s, and not at zero. How well it ranks similar crystals hasn't been tested.", "Spin–orbit coupling is left out, which can move the gradients at and beside Sb. In our tests it moved some heavy elements' by next to nothing, and Bi's in Bi₂Se₃ by over half.", "The gradients are those of the magnetic state, whose order, uneven filling of the orbitals or slight distortion can give a site a gradient or an asymmetry that the structure's symmetry forbids.", "A range runs over a site's atoms, which the magnetic state makes differ.", "The remaining notes are on the crystal's structure and ground state.", "In our tests on oxides, the gap in r²SCAN with a U missed measured ones by 0.5 eV on average, and was about as often too wide as too narrow.", "r²SCAN+U can choose the wrong magnetic order, or give one to a crystal that really has none."], "structure": {"cell": {"a": 5.629, "b": 5.601, "c": 9.712, "beta": 125.43}, "sites": [["Sr", "4e", 0.2474, 0.0091, 0.7498], ["Fe", "2a", 0, 0, 0], ["Sb", "2d", 0.5, 0, 0.5], ["O", "4e", 0.2129, 0.2341, 0.4742], ["O", "4e", 0.2407, 0.738, 0.4742], ["O", "4e", 0.3019, 0.0032, 0.2523]], "relaxed_in": "r²SCAN+U (U = 2.5 eV on Fe)", "starting_structure": "a calculated one from the Alexandria database"}, "values": {"sites": {"Sb": {"isomer_shift_mm_per_s": 8.12, "quadrupole_coupling_mm_per_s": -0.21, "Vzz_1e21_V_per_m2": 0.48, "asymmetry": {"from": 0.2, "to": 0.37}, "contact_hyperfine_field_T": null}}}, "ground_state": {"method": "r²SCAN+U", "program": "dft", "energy_above_hull_meV_per_atom": 0, "magnetic_order": "antiferromagnetic"}, "notes_on_the_results": {"notes": ["At Sb the calculation gives a contact hyperfine field of size 17.1 T.", "By Löwdin's projections, Sb's valence shell holds 0.92 s and 1.79 p electrons, of which the p orbital along the axis of Vzz holds 0.60 electrons, and the two across it 0.60 each on average. These counts move charge from anions to cations, so they compare only between sites with like neighbours, and to about 0.03 electron. In our tests an imbalance of under 0.2 electron followed the gradient poorly. In a few test crystals an s electron was worth about −19 mm/s of shift, and a p electron +1."]}, "run_times": {"this_property": ["r²SCAN single point, 2 runs (40 atoms, spin-polarised): 17 s (16 k-points) and 39 s (90 k-points) on 16 vCPUs (AMD EPYC).", "r²SCAN single point with electric field gradients (40 atoms, 90 k-points, spin-polarised): 1.8 min on 16 vCPUs (AMD EPYC).", "r²SCAN single point (40 atoms, 90 k-points, spin-polarised): 2.3 min on 16 vCPUs (AMD EPYC).", "Together these used 80 vCPU-minutes."]}}